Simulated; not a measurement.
{"formula": "Ba2Au4Zn3Al", "space_group": "P-4m2", "property": "Bader charges", "method": {"name": "r²SCAN, with Bader's analysis of the density", "program": "our DFT code", "known_error": "In our tests on over 100 crystals, our DFT code's and VASP's mean charges of an element differed by 0.01 e in the median, and by about 0.3 e at most, in perchlorates, where our DFT code's match a calculation with all the electrons."}, "notes": ["Sites are numbered by element in the order of the structure's list, and are given only where an element's atoms differ by 0.05 e or more.", "A Bader charge is not an oxidation state: in a salt it's usually smaller, and in an alloy it also counts how the atoms share the space.", "Our own script averages the atoms' charges, and gives any maximum of the density on a bond between two like atoms of a non-metal or metalloid to those atoms.", "Electrons between the atoms, as in an electride, count as an atom's unless the density has a maximum there.", "The values leave out spin–orbit coupling."], "values": {"mean_charges_e": {"Ba": 1.32, "Au": -1.22, "Zn": 0.3, "Al": 1.35}, "charges_of_unlike_sites_e": {"Au1": -0.79, "Au2": -0.8, "Au3": -1.64}, "mean_basin_volumes_Å3": {"Ba": 25.6, "Au": 28.9, "Zn": 16.0, "Al": 11.9}}, "structure": {"cell": {"a": 4.709, "c": 10.231}, "sites": [["Ba", "2g", 0, 0.5, 0.2419], ["Au", "1a", 0, 0, 0], ["Au", "1b", 0.5, 0.5, 0], ["Au", "2g", 0, 0.5, 0.6181], ["Zn", "1c", 0.5, 0.5, 0.5], ["Zn", "2g", 0, 0.5, 0.8783], ["Al", "1d", 0, 0, 0.5]], "relaxed_in": "r²SCAN", "starting_structure": "a calculated one from the Alexandria database"}, "ground_state": {"method": "r²SCAN", "program": "our DFT code", "energy_above_hull_meV_per_atom": 28, "magnetic_order": "none"}, "run_times": {"this_property": ["Our DFT code, r²SCAN single point with Bader charges (10 atoms, 384 k-points): 36 s on 4 vCPUs (AMD EPYC)."]}}